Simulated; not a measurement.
{"formula": "Y2MgNiO6", "space_group": "P2_1/c", "property": "effective masses", "method": {"name": "r²SCAN+U without spin–orbit coupling or phonons, as the bare bands' conductivity masses, averaged over each edge's carriers at 300 K", "program": "The DFT code and BoltzTraP2 26.3.1"}, "notes": ["A carrier's mass is the harmonic mean over directions.", "The distance to the next band is the least at one k-point, among the states within 0.1 eV of the edge.", "Coordinates of k are in the reciprocal axes of the conventional cell.", "The remaining notes are on the crystal's structure and ground state.", "In a compound of low-spin Fe, Co or Ni without moments, the gap in r²SCAN+U can be too wide as well as too narrow."], "caution": "Some of these results are doubtful; see the notes after them.", "structure": {"cell": {"a": 5.212, "b": 5.481, "c": 9.087, "beta": 124.79}, "sites": [["Y", "4e", 0.2658, 0.0666, 0.7491], ["Mg", "2a", 0, 0, 0], ["Ni", "2d", 0.5, 0, 0.5], ["O", "4e", 0.1627, 0.0312, 0.2606], ["O", "4e", 0.2563, 0.6898, 0.0484], ["O", "4e", 0.3682, 0.212, 0.0531]], "relaxed_in": "r²SCAN+U (U = 2.4 eV on Ni)", "starting_structure": "a calculated one from the Open Quantum Materials Database"}, "values": {"electron_mass_mₑ": 3.4, "electron_masses_by_direction_mₑ": {"along b": 2.4, "at 10° from a": 4.0, "at 10° from the normal to the ab plane": 4.8}, "electron_density_of_states_mass_mₑ": 5.2, "effective_density_of_conduction_states_at_300_K_per_cm3": 2.9e+20, "conduction_bottom_at": "zone-boundary point k = (0.5, 0.5, −0.5)", "distance_to_the_next_conduction_band_eV": 0.0, "hole_mass_mₑ": 3.1, "hole_masses_by_direction_mₑ": {"at 5° from the normal to the ab plane": 1.4, "along b": 7.0, "at 5° from a": 8.8}, "hole_density_of_states_mass_mₑ": 5.4, "effective_density_of_valence_states_at_300_K_per_cm3": 3.1e+20, "valence_top_at": "Γ", "distance_to_the_next_valence_band_eV": 0.01}, "ground_state": {"method": "r²SCAN+U", "program": "dft", "energy_above_hull_meV_per_atom": 13, "magnetic_order": "none"}, "notes_on_the_results": {"notes": ["Two bands meet at the conduction bottom, to within 5 meV.", "With spin–orbit coupling the valence top is at the zone-boundary point k = (0.5, 0.5, −0.5), so the holes' masses may differ from these."], "on_the_method": {"known_error": "We have no test on bands as narrow as its electrons' and holes', whose masses depend strongly on the functional and the U, and whose real carriers often hop as small polarons."}}, "run_times": {"this_property": ["r²SCAN+U single point with band energies, 5 runs (20 atoms, 200 k-points): from 14 s (bands at 78 k-points) to 24 s (bands at 261 k-points) on 16 vCPUs (AMD EPYC), summing to 96 s.", "BoltzTraP2, band interpolation and Boltzmann transport (20 atoms, 11 bands, 592 irreducible k-points): 10 s on 4 vCPUs (AMD EPYC).", "Together these used 26 vCPU-minutes."]}}